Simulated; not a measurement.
{"formula": "BaSe", "space_group": "Fm-3m", "property": "point defect", "of": {"defect": "interstitial Ba"}, "method": {"name": "HSE06 supercell at one k-point, with the atoms held where r²SCAN+rVV10 left them after a search in PBEsol, and corrected for its size", "program": "VASP 6.6.1, with our DFT code for the band gap and the permittivities, and pydefect 0.10.1 for the correction", "known_error": "This sort of defect wasn't checked systematically, but donors' levels deeper than 0.1 eV were 0.3 eV from measured ones on average, and anion vacancies' 0.5 eV."}, "notes": ["Charges from +2 to −2 were calculated, in a supercell of 54 atoms whose images lie 14.0 Å apart. There, at one mean-value k-point, away from Γ, VASP relaxed seven defect structures with PBEsol, and then, with r²SCAN+rVV10, the best at each charge that the defect held. A relaxation stops, often at its first step in the second functional, once it is predicted to gain under 4 meV more in the first or 8 meV in the second, and that gain is counted. One that runs out of steps may have up to 50 meV left. The size correction (after Kumagai and Oba) uses a static permittivity of 11.9.", "Only the nearest neighbours are listed, so longer bonds may be left out.", "The remaining notes are on the crystal's structure and ground state.", "The gap in r²SCAN+rVV10 is typically 20 to 30% too narrow, by our tests."], "caution": "Some of these results are doubtful; see the notes after them.", "structure": {"cell": {"a": 6.609}, "sites": [["Ba", "4a", 0, 0, 0], ["Se", "4b", 0.5, 0.5, 0.5]], "relaxed_in": "r²SCAN+rVV10", "starting_structure": "a measured one from the Crystallography Open Database"}, "values": {"host_band_gap_eV": 2.81, "stable_charges": [2, 1, 0], "transition_levels": [{"charges": "+2/+1", "above_valence_band_eV": null, "below_conduction_band_eV": null}, {"charges": "+1/0", "above_valence_band_eV": null, "below_conduction_band_eV": null}]}, "ground_state": {"method": "r²SCAN+rVV10", "program": "our DFT code", "energy_above_hull_meV_per_atom": 0, "magnetic_order": "none"}, "notes_on_the_results": {"notes": ["VASP then ran HSE06 on four of the defect's structures and on the perfect cell, with the atoms held. Those are the states that were stable in r²SCAN or might become so, and the hybrid hasn't tested any other charge. The valence-band top is the perfect cell's highest level, moved by r²SCAN's step from its k-point to the true top, and the gap of 2.8 eV is HSE06's by our DFT code.", "A carrier is widely spread in the hybrid. In so small a cell its exchange with itself and the size correction then make its level too deep, so that isn't settled.", "As the Fermi level rises through the gap, the defect's charge goes from +2 to +1, then 0. (+2/+1) isn't settled, and came out 2.44 eV above the valence-band top and 0.36 eV below the conduction-band bottom. (+1/0) isn't settled, and came out 2.69 eV above the valence-band top and 0.11 eV below the conduction-band bottom. No negative state was found to be stable in the gap (though the crossing (0/−1) lies only 0.15 eV inside the conduction band).", "Counting from the valence-band top, the study from r²SCAN+rVV10's energies, in the same gap, has (+2/+1) at 2.58 eV; (+1/0) not settled.", "At a charge of +2, it has 4 Se at 2.96 Å and 4 Ba at 3.33 Å. At a charge of +1, with one unpaired electron, it has 4 Se at 2.96 Å and 4 Ba at 3.31 Å. At a charge of 0, it has 4 Se at 2.98 Å and 4 Ba at 3.29 Å.", "At a charge of +1 and 0 a carrier has a wide orbital, which in so small a cell gains up to 0.07 eV too much by exchange with itself, so it may be bound that much less.", "HSE06 often makes so wide a gap too narrow, by a few tenths of an eV or, in the widest, by over 2 eV, so levels may lie further from one edge or both than is given, and one just inside the true gap may be missed."]}, "run_times": {"this_property": ["Our DFT code, r²SCAN single point, 2 runs (2 atoms): 5 s (5×5×5 k-mesh) and 5 s (8×8×8 k-mesh) on 4 vCPUs (AMD EPYC).", "Our DFT code, r²SCAN single point with band energies, 4 runs (2 atoms): from 4 s (5×5×5 k-mesh, bands at 11 k-points) to 6 s (5×5×5 k-mesh, bands at 47 k-points) on 4 vCPUs (AMD EPYC), summing to 20 s.", "Our DFT code, HSE06 single point with band energies (2 atoms, 5×5×5 k-mesh, bands at 2 k-points): 10 s on 16 vCPUs (AMD EPYC).", "Our DFT code, r²SCAN DFPT Γ-point phonons, permittivity and Born charges with their ground state (2 atoms, 6×6×6 k-mesh, further k-points of its own for the field's response): 13 s on 4 vCPUs (AMD EPYC).", "pydefect, finite-size charge corrections, 12 runs: 2 to 4 s each on 4 vCPUs (AMD EPYC), summing to 35 s.", "Its runs, timed or not, include those on the perfect crystal, and the semilocal search for the defect's structures."]}}